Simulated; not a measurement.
{"formula": "MgV4O8", "space_group": "C2", "property": "refractive index and optical absorption", "method": {"name": "r²SCAN+U by independent particles, moved to HSE06's gap, without excitons, local fields, phonons or spin–orbit coupling", "program": "dft", "known_error": "We have no test on magnets, and in our tests on 54 other crystals with direct gaps over 1.2 eV, it missed the refractive index measured below the gap by 3% on average."}, "notes": ["HSE06 can hold up moments and open a false gap in a compound that is really a metal, as many with one d electron or a mixed valence are.", "The onsets share the error of HSE06's gap. In our tests on seven magnetic oxides of Ti or V, HSE06's gap was 0.9 to 2.2 eV wider than the measured one.", "The remaining notes are on the crystal's structure and ground state.", "The crystal's structure is within 0.1 Å of space group Imm2.", "In our tests on oxides, the gap in r²SCAN with a U missed measured ones by 0.5 eV on average, and was about as often too wide as too narrow.", "r²SCAN+U can choose the wrong magnetic order, or give one to a crystal that really has none.", "With a U, an order of the d orbitals can distort a crystal far more than it really does."], "caution": "Some of these results are doubtful; see the notes after them.", "structure": {"cell": {"a": 8.502, "b": 7.995, "c": 5.974, "beta": 134.23}, "sites": [["Mg", "2a", 0, 0, 0], ["V", "4c", 0.0001, 0.6096, 0.7513], ["V", "4c", 0.2424, 0.8826, 0.7447], ["O", "4c", 0.0023, 0.8635, 0.7278], ["O", "4c", 0.0034, 0.3893, 0.2258], ["O", "4c", 0.2076, 0.6189, 0.2069], ["O", "4c", 0.222, 0.631, 0.7202]], "relaxed_in": "r²SCAN+U (U = 1 eV on V)", "starting_structure": "a calculated one from the Materials Project"}, "values": {"refractive_index_at_long_wavelengths": 2.3, "electronic_permittivity": 5.31, "refractive_index_at_589_nm": 3.02, "refractive_index_at_589_nm_by_polarisation": {"at 19° from c": 2.58, "at 25° from a": 3.12, "along b": 3.3}, "birefringence_at_long_wavelengths": 0.232, "birefringence_at_589_nm": 0.714, "abbe_number": null, "onset_of_direct_absorption_at_1_per_μm_eV": 2.09, "onset_above_band_gap_eV": 0.13, "onset_of_direct_absorption_at_10_per_μm_eV": 2.18, "direct_absorption_at_589_nm_per_μm": 2.0, "efficiency_of_an_ideal_solar_cell_0.5_μm_thick_by_direct_absorption_percent": 19.2}, "ground_state": {"method": "r²SCAN+U", "program": "dft", "energy_above_hull_meV_per_atom": 83, "magnetic_order": "antiferromagnetic"}, "notes_on_the_results": {"notes": ["Every transition is moved up by 1.29 eV, which makes the least direct gap 2.08 eV, as in HSE06. The band gap in HSE06 is 1.95 eV, and without phonons nothing is absorbed between the two.", "The transition across r²SCAN+U's least direct gap is forbidden or nearly so: its Kane energy 2|p|²/m is under 0.01 eV. No transition at that point up to 3.0 eV higher has a mean Kane energy of 1 eV.", "Some polarisation reaches 1 per μm at 2.08 eV, and at 2.20 eV all of them do, a spread of 0.11 eV. The first polarisation lies at 6° from a and the last at 30° from c, 82° apart.", "Up to 9 eV, the mean ε₂, smoothed, has 5 peaks, of which the lowest in energy and the most prominent are 4.0 at 2.3 eV, 4.9 at 2.7 eV, 3.8 at 6.0 eV and 8.1 at 8.4 eV.", "Light of 589 nm lies above the direct gap, so the index there is the real part of a complex one, which we haven't tested and which can change fast with the wavelength. The mean index rises by 0.1381 from 656 to 486 nm, for an Abbe number of 14.7, which doesn't count, since the crystal absorbs at or near those wavelengths.", "Sunlight (AM1.5G) offers 15.7 mA/cm² above the band gap of 1.95 eV, of which a film 500 nm thick on a mirror, with no reflection at its front, absorbs 12.6 by direct transitions. With only the radiative loss of a perfect absorber with that gap, a film's efficiency would be 19.2%. That is as uncertain as the absorption near the edge.", "The shift exceeds the gap that it corrects, so the strength of the absorption near the edge is uncertain. Where that absorption is strong, the index is uncertain too, even at long wavelengths. In a magnet one shift for all transitions is crude, and those within an ion's own shell, which colour many such crystals, are missing.", "The remaining notes are on the crystal's structure and ground state.", "The crystal's relaxation began in space group Imm2 with 13 atoms in the primitive cell, and didn't keep that symmetry.", "Another structure of this formula, one from the Materials Project in space group C2/m, lies 16 meV per atom below the crystal."]}, "run_times": {"this_property": ["HSE06 single point with band energies (26 atoms, 30 k-points, bands at 7 k-points, spin-polarised): 1.9 min on 16 vCPUs (AMD EPYC).", "r²SCAN+U single point with independent-particle optics, 2 runs (26 atoms, 180 k-points, spin-polarised): 2.8 min (1 k-point for the optics, 73 empty bands) and 38 min (108 empty bands) on 16 vCPUs (AMD EPYC).", "Together these used 11 vCPU-hours."]}}